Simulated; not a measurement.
{"material": "amorphous La₀.₇Ga₀.₃O₁.₅ on 4H-SiC", "family": "amorphous insulators on GaN and silicon carbide", "design": {"channel": "4H-SiC", "host": "La", "guest": "Ga", "share": 0.3, "nitrogen": 0}, "what": "one periodic stack of amorphous La₀.₇Ga₀.₃O₁.₅ and 4H-SiC(0001), with two interfaces", "formula": "Ga11La25C120H24O66Si120", "method": "Quenched from the melt with the learned potential PET-MAD, and partly relaxed in r²SCAN with the channel's inner planes held. The barriers use this stack's line-up, HSE06 edges for the channel, and dielectric-dependent PBE0 edges for the vibrating glass. The channel is two mirrored halves, whose backs are capped with hydrogen and face each other across a gap.", "check_against_measurements": {"summary": "Barriers for holes were compared with 18 photoemission values from three groups, mostly of simple oxides on GaN. A change of insulator within one group's values was 0.63 eV off, against 1.03 eV for predicting no change, but among the metal oxides alone it was hardly better than predicting no change. Barriers for electrons failed the same check (1.6 eV off, no better than no change), and oxynitrides, the interface's own dipole and the other properties are unchecked.", "properties": {"barrier for holes": {"bar": "missed, with an error in a change of 0.63 eV, where 0.5 was allowed and predicting no change gives 1.03", "least_change_taken_as_resolved": "0.65 eV"}}, "failed": {"barrier for electrons": "an error in a change of 1.63 eV, against a bar of 0.50 and 1.60 for predicting no change"}}, "known_limit": "Against 12 measured cases on GaN and SiC, ten of this method's conduction edges were within about 0.8 eV, as often high as low. MgO's was about 3 eV too low, and that of an oxide of Al and Ti 1.5 eV too high. So a change in the barrier for electrons between insulators was no better than predicting none.", "caveats": ["By our own rule, a cell is partly crystallised if its cations' strongest Bragg peak is over half a perfect crystal's. Glassy ones have 0.15 to 0.4 of it, and some lie between.", "The hybrid's gaps of these glasses can miss those of real films by about 2 eV either way. Silica's is 9.9 eV against a measured 8.9 (Afanas'ev and Stesmans, 2000), and MgO's barriers on GaN are 2.3 eV for holes and 0.1 for electrons, against a measured 1.2 and 2.8 (Supardan and colleagues, 2019)."], "quench_ps": 13.8, "partly_crystallised": false, "strongest_bragg_peak_of_the_cations": 0.329, "barriers_ev": {"electrons": 0.097, "holes": 2.072}, "r2scan_gap_at_one_k_point_ev": 2.206, "largest_force_left_ev_angstrom": 0.381, "structure_from_learned_potential": {"lattice_angstrom": [[9.228, 5.328, 0.0], [-9.228, 5.328, 0.0], [0.0, 0.0, 45.85]], "sites_fractional": [["Si", 0.998, 0.4984, 0.5992], ["Si", 0.1649, 0.8365, 0.5982], ["Si", 0.9982, 0.9985, 0.5959], ["Si", 0.1654, 0.3331, 0.5967], ["Si", 0.3347, 0.6658, 0.5982], ["Si", 0.3353, 0.1678, 0.5953], ["Si", 0.5037, 0.499, 0.5983], ["Si", 0.6659, 0.8312, 0.5979], ["Si", 0.5015, 0.9993, 0.5993], ["Si", 0.6637, 0.3301, 0.5982], ["Si", 0.8335, 0.6693, 0.5965], ["Si", 0.8336, 0.167, 0.5982], ["C", 0.1657, 0.6672, 0.5855], ["C", 0.3344, 0.9994, 0.5843], ["C", 0.1654, 0.1665, 0.5835], ["C", 0.3341, 0.4982, 0.5846], ["C", 0.4996, 0.8327, 0.5844], ["C", 0.501, 0.3334, 0.5831], ["C", 0.6662, 0.666, 0.5835], ["C", 0.8328, 0.0002, 0.5841], ["C", 0.667, 0.1654, 0.5845], ["C", 0.8324, 0.4996, 0.5849], ["C", 0.9999, 0.8344, 0.5831], ["C", 0.9999, 0.334, 0.5843], ["Si", 0.1664, 0.6668, 0.5435], ["Si", 0.3339, 0.9995, 0.5429], ["Si", 0.1662, 0.1668, 0.5422], ["Si", 0.3336, 0.4998, 0.543], ["Si", 0.4998, 0.8334, 0.5431], ["Si", 0.5006, 0.3337, 0.5425], ["Si", 0.6662, 0.6664, 0.5427], ["Si", 0.8328, 1.0, 0.5428], ["Si", 0.6665, 0.1662, 0.5432], ["Si", 0.8331, 0.4997, 0.5432], ["Si", 1.0, 0.8334, 0.5422], ["Si", 0.9998, 0.3337, 0.5428], ["C", 0.1667, 0.5, 0.5292], ["C", 0.3333, 0.8333, 0.5292], ["C", 0.1667, 1.0, 0.5292], ["C", 0.3333, 0.3333, 0.5292], ["C", 0.5, 0.6667, 0.5292], ["C", 0.5, 0.1667, 0.5292], ["C", 0.6667, 0.5, 0.5292], ["C", 0.8333, 0.8333, 0.5292], ["C", 0.6667, 1.0, 0.5292], ["C", 0.8333, 0.3333, 0.5292], ["C", 0.0, 0.6667, 0.5292], ["C", 0.0, 0.1667, 0.5292], ["Si", 0.1667, 0.5, 0.4879], ["Si", 0.3333, 0.8333, 0.4879], ["Si", 0.1667, 1.0, 0.4879], ["Si", 0.3333, 0.3333, 0.4879], ["Si", 0.5, 0.6667, 0.4879], ["Si", 0.5, 0.1667, 0.4879], ["Si", 0.6667, 0.5, 0.4879], ["Si", 0.8333, 0.8333, 0.4879], ["Si", 0.6667, 1.0, 0.4879], ["Si", 0.8333, 0.3333, 0.4879], ["Si", 0.0, 0.6667, 0.4879], ["Si", 0.0, 0.1667, 0.4879], ["C", 0.1667, 0.6667, 0.4741], ["C", 0.3333, 0.0, 0.4741], ["C", 0.1667, 0.1667, 0.4741], ["C", 0.3333, 0.5, 0.4741], ["C", 0.5, 0.8333, 0.4741], ["C", 0.5, 0.3333, 0.4741], ["C", 0.6667, 0.6667, 0.4741], ["C", 0.8333, 0.0, 0.4741], ["C", 0.6667, 0.1667, 0.4741], ["C", 0.8333, 0.5, 0.4741], ["C", 0.0, 0.8333, 0.4741], ["C", 0.0, 0.3333, 0.4741], ["Si", 0.1667, 0.6667, 0.4329], ["Si", 0.3333, 0.0, 0.4329], ["Si", 0.1667, 0.1667, 0.4329], ["Si", 0.3333, 0.5, 0.4329], ["Si", 0.5, 0.8333, 0.4329], ["Si", 0.5, 0.3333, 0.4329], ["Si", 0.6667, 0.6667, 0.4329], ["Si", 0.8333, 0.0, 0.4329], ["Si", 0.6667, 0.1667, 0.4329], ["Si", 0.8333, 0.5, 0.4329], ["Si", 0.0, 0.8333, 0.4329], ["Si", 0.0, 0.3333, 0.4329], ["C", 1.0, 0.5, 0.4193], ["C", 0.1667, 0.8333, 0.4193], ["C", 0.0, 0.0, 0.4193], ["C", 0.1667, 0.3333, 0.4193], ["C", 0.3333, 0.6667, 0.4193], ["C", 0.3333, 0.1667, 0.4193], ["C", 0.5, 0.5, 0.4193], ["C", 0.6667, 0.8333, 0.4193], ["C", 0.5, 1.0, 0.4193], ["C", 0.6667, 0.3333, 0.4193], ["C", 0.8333, 0.6667, 0.4193], ["C", 0.8333, 0.1667, 0.4193], ["Si", 1.0, 0.5, 0.378], ["Si", 0.1667, 0.8333, 0.378], ["Si", 0.0, 0.0, 0.378], ["Si", 0.1667, 0.3333, 0.378], ["Si", 0.3333, 0.6667, 0.378], ["Si", 0.3333, 0.1667, 0.378], ["Si", 0.5, 0.5, 0.378], ["Si", 0.6667, 0.8333, 0.378], ["Si", 0.5, 1.0, 0.378], ["Si", 0.6667, 0.3333, 0.378], ["Si", 0.8333, 0.6667, 0.378], ["Si", 0.8333, 0.1667, 0.378], ["C", 0.1667, 0.6667, 0.3643], ["C", 0.3333, 0.0, 0.3643], ["C", 0.1667, 0.1667, 0.3643], ["C", 0.3333, 0.5, 0.3643], ["C", 0.5, 0.8333, 0.3643], ["C", 0.5, 0.3333, 0.3643], ["C", 0.6667, 0.6667, 0.3643], ["C", 0.8333, 0.0, 0.3643], ["C", 0.6667, 0.1667, 0.3643], ["C", 0.8333, 0.5, 0.3643], ["C", 0.0, 0.8333, 0.3643], ["C", 0.0, 0.3333, 0.3643], ["H", 0.1667, 0.6667, 0.3409], ["H", 0.3333, 0.0, 0.3409], ["H", 0.1667, 0.1667, 0.3409], ["H", 0.3333, 0.5, 0.3409], ["H", 0.5, 0.8333, 0.3409], ["H", 0.5, 0.3333, 0.3409], ["H", 0.6667, 0.6667, 0.3409], ["H", 0.8333, 0.0, 0.3409], ["H", 0.6667, 0.1667, 0.3409], ["H", 0.8333, 0.5, 0.3409], ["H", 0.0, 0.8333, 0.3409], ["H", 0.0, 0.3333, 0.3409], ["Si", 0.0011, 0.498, 0.0], ["Si", 0.1691, 0.8381, 0.0008], ["Si", 0.0031, 0.0049, 0.001], ["Si", 0.1671, 0.334, 0.9981], ["Si", 0.3326, 0.6678, 0.9973], ["Si", 0.337, 0.1672, 0.0013], ["Si", 0.5032, 0.4999, 0.9985], ["Si", 0.6708, 0.8342, 0.001], ["Si", 0.5012, 0.0021, 0.0008], ["Si", 0.6691, 0.332, 0.0016], ["Si", 0.839, 0.6696, 0.0023], ["Si", 0.8305, 0.1648, 0.0012], ["C", 0.1675, 0.6681, 0.0128], ["C", 0.3356, 0.0008, 0.0146], ["C", 0.1702, 0.1703, 0.0134], ["C", 0.335, 0.5018, 0.0117], ["C", 0.5008, 0.8332, 0.0124], ["C", 0.5027, 0.335, 0.0139], ["C", 0.6683, 0.6662, 0.0138], ["C", 0.8346, 0.0006, 0.0146], ["C", 0.6657, 0.1657, 0.0151], ["C", 0.8356, 0.5003, 0.014], ["C", 0.0036, 0.8377, 0.0147], ["C", 0.001, 0.332, 0.0135], ["Si", 0.167, 0.6667, 0.0545], ["Si", 0.3337, 0.0001, 0.0555], ["Si", 0.1672, 0.1678, 0.0549], ["Si", 0.3334, 0.5004, 0.0539], ["Si", 0.4997, 0.8329, 0.0545], ["Si", 0.5004, 0.334, 0.0551], ["Si", 0.6664, 0.6662, 0.0551], ["Si", 0.8335, 0.0, 0.0554], ["Si", 0.6662, 0.1663, 0.0556], ["Si", 0.8339, 0.4999, 0.0553], ["Si", 0.0008, 0.8343, 0.0555], ["Si", 0.0007, 0.3332, 0.0548], ["C", 0.1667, 0.5, 0.0685], ["C", 0.3333, 0.8333, 0.0685], ["C", 0.1667, 1.0, 0.0685], ["C", 0.3333, 0.3333, 0.0685], ["C", 0.5, 0.6667, 0.0685], ["C", 0.5, 0.1667, 0.0685], ["C", 0.6667, 0.5, 0.0685], ["C", 0.8333, 0.8333, 0.0685], ["C", 0.6667, 1.0, 0.0685], ["C", 0.8333, 0.3333, 0.0685], ["C", 0.0, 0.6667, 0.0685], ["C", 0.0, 0.1667, 0.0685], ["Si", 0.1667, 0.5, 0.1098], ["Si", 0.3333, 0.8333, 0.1098], ["Si", 0.1667, 1.0, 0.1098], ["Si", 0.3333, 0.3333, 0.1098], ["Si", 0.5, 0.6667, 0.1098], ["Si", 0.5, 0.1667, 0.1098], ["Si", 0.6667, 0.5, 0.1098], ["Si", 0.8333, 0.8333, 0.1098], ["Si", 0.6667, 1.0, 0.1098], ["Si", 0.8333, 0.3333, 0.1098], ["Si", 0.0, 0.6667, 0.1098], ["Si", 0.0, 0.1667, 0.1098], ["C", 0.1667, 0.6667, 0.1236], ["C", 0.3333, 0.0, 0.1236], ["C", 0.1667, 0.1667, 0.1236], ["C", 0.3333, 0.5, 0.1236], ["C", 0.5, 0.8333, 0.1236], ["C", 0.5, 0.3333, 0.1236], ["C", 0.6667, 0.6667, 0.1236], ["C", 0.8333, 0.0, 0.1236], ["C", 0.6667, 0.1667, 0.1236], ["C", 0.8333, 0.5, 0.1236], ["C", 0.0, 0.8333, 0.1236], ["C", 0.0, 0.3333, 0.1236], ["Si", 0.1667, 0.6667, 0.1648], ["Si", 0.3333, 0.0, 0.1648], ["Si", 0.1667, 0.1667, 0.1648], ["Si", 0.3333, 0.5, 0.1648], ["Si", 0.5, 0.8333, 0.1648], ["Si", 0.5, 0.3333, 0.1648], ["Si", 0.6667, 0.6667, 0.1648], ["Si", 0.8333, 0.0, 0.1648], ["Si", 0.6667, 0.1667, 0.1648], ["Si", 0.8333, 0.5, 0.1648], ["Si", 0.0, 0.8333, 0.1648], ["Si", 0.0, 0.3333, 0.1648], ["C", 1.0, 0.5, 0.1784], ["C", 0.1667, 0.8333, 0.1784], ["C", 0.0, 0.0, 0.1784], ["C", 0.1667, 0.3333, 0.1784], ["C", 0.3333, 0.6667, 0.1784], ["C", 0.3333, 0.1667, 0.1784], ["C", 0.5, 0.5, 0.1784], ["C", 0.6667, 0.8333, 0.1784], ["C", 0.5, 1.0, 0.1784], ["C", 0.6667, 0.3333, 0.1784], ["C", 0.8333, 0.6667, 0.1784], ["C", 0.8333, 0.1667, 0.1784], ["Si", 1.0, 0.5, 0.2197], ["Si", 0.1667, 0.8333, 0.2197], ["Si", 0.0, 0.0, 0.2197], ["Si", 0.1667, 0.3333, 0.2197], ["Si", 0.3333, 0.6667, 0.2197], ["Si", 0.3333, 0.1667, 0.2197], ["Si", 0.5, 0.5, 0.2197], ["Si", 0.6667, 0.8333, 0.2197], ["Si", 0.5, 1.0, 0.2197], ["Si", 0.6667, 0.3333, 0.2197], ["Si", 0.8333, 0.6667, 0.2197], ["Si", 0.8333, 0.1667, 0.2197], ["C", 0.1667, 0.6667, 0.2334], ["C", 0.3333, 0.0, 0.2334], ["C", 0.1667, 0.1667, 0.2334], ["C", 0.3333, 0.5, 0.2334], ["C", 0.5, 0.8333, 0.2334], ["C", 0.5, 0.3333, 0.2334], ["C", 0.6667, 0.6667, 0.2334], ["C", 0.8333, 0.0, 0.2334], ["C", 0.6667, 0.1667, 0.2334], ["C", 0.8333, 0.5, 0.2334], ["C", 0.0, 0.8333, 0.2334], ["C", 0.0, 0.3333, 0.2334], ["H", 0.1667, 0.6667, 0.2568], ["H", 0.3333, 0.0, 0.2568], ["H", 0.1667, 0.1667, 0.2568], ["H", 0.3333, 0.5, 0.2568], ["H", 0.5, 0.8333, 0.2568], ["H", 0.5, 0.3333, 0.2568], ["H", 0.6667, 0.6667, 0.2568], ["H", 0.8333, 0.0, 0.2568], ["H", 0.6667, 0.1667, 0.2568], ["H", 0.8333, 0.5, 0.2568], ["H", 0.0, 0.8333, 0.2568], ["H", 0.0, 0.3333, 0.2568], ["O", 0.4967, 0.5718, 0.8343], ["La", 0.5041, 0.2828, 0.8645], ["La", 0.956, 0.2913, 0.9299], ["O", 0.6769, 0.3262, 0.9658], ["O", 0.039, 0.7619, 0.86], ["O", 0.6722, 0.8337, 0.6329], ["La", 0.3331, 0.8552, 0.8597], ["O", 0.5344, 0.5942, 0.7728], ["O", 0.8098, 0.7703, 0.9136], ["La", 0.5233, 0.8377, 0.9288], ["O", 0.106, 0.1805, 0.7693], ["O", 0.1509, 0.8442, 0.6338], ["O", 0.841, 0.6846, 0.6322], ["O", 0.0471, 0.9322, 0.8077], ["La", 0.1224, 0.6685, 0.9296], ["O", 0.3449, 0.1627, 0.9657], ["O", 0.777, 0.7167, 0.8136], ["La", 0.736, 0.5038, 0.6692], ["La", 0.6903, 0.7161, 0.8687], ["O", 0.1154, 0.4664, 0.6842], ["Ga", 0.968, 0.7449, 0.8224], ["O", 0.1871, 0.0577, 0.9163], ["La", 0.0973, 0.0249, 0.8707], ["O", 0.117, 0.9126, 0.7381], ["O", 0.2175, 0.1614, 0.6866], ["O", 0.5135, 0.2268, 0.9162], ["O", 0.0924, 0.3698, 0.8166], ["O", 0.5553, 0.4894, 0.8938], ["Ga", 0.8781, 0.914, 0.7918], ["La", 0.526, 0.7882, 0.8032], ["O", 0.0046, 0.7238, 0.6828], ["O", 0.5487, 0.8266, 0.8779], ["O", 0.0081, 0.0013, 0.6333], ["O", 0.3382, 0.8954, 0.9138], ["O", 0.8158, 0.5726, 0.7269], ["O", 0.1751, 0.8533, 0.965], ["O", 0.863, 0.9506, 0.8609], ["O", 0.3293, 0.677, 0.9614], ["O", 0.5146, 0.4975, 0.6336], ["O", 0.3765, 0.7575, 0.7686], ["La", 0.676, 0.9617, 0.6701], ["Ga", 0.6158, 0.1687, 0.9405], ["O", 0.4969, 0.0081, 0.9642], ["La", 0.1437, 0.5703, 0.7831], ["O", 0.5412, 0.4706, 0.6951], ["Ga", 0.2955, 0.0079, 0.9394], ["La", 0.4709, 0.1572, 0.6699], ["O", 0.1136, 0.645, 0.7349], ["O", 0.9986, 0.0073, 0.9652], ["La", 0.9097, 0.3815, 0.7186], ["La", 0.2617, 0.4666, 0.8553], ["O", 0.0002, 0.4909, 0.9645], ["La", 0.2146, 0.7188, 0.6673], ["Ga", 0.9851, 0.2236, 0.7901], ["O", 0.6505, 0.3224, 0.6334], ["La", 0.3316, 0.3149, 0.9287], ["O", 0.8949, 0.4773, 0.9082], ["Ga", 0.9573, 0.8341, 0.6574], ["Ga", 0.5908, 0.5344, 0.8039], ["O", 0.3135, 0.0692, 0.8428], ["La", 0.0178, 0.0623, 0.7204], ["La", 0.3812, 0.5153, 0.671], ["Ga", 0.1698, 0.16, 0.6493], ["O", 0.3358, 0.6576, 0.6336], ["O", 0.2938, 0.6785, 0.826], ["O", 0.5336, 0.3428, 0.809], ["O", 0.7293, 0.2949, 0.846], ["O", 0.1624, 0.3294, 0.9621], ["O", 0.5107, 0.4917, 0.9629], ["O", 0.8586, 0.8711, 0.6875], ["La", 0.6517, 0.6723, 0.7277], ["O", 0.9942, 0.4848, 0.6351], ["O", 0.969, 0.5869, 0.8089], ["La", 0.2796, 0.135, 0.7934], ["O", 0.984, 0.2856, 0.8791], ["O", 0.6993, 0.1014, 0.914], ["O", 0.5489, 0.9978, 0.8271], ["O", 0.7027, 0.2875, 0.6924], ["La", 0.9589, 0.4818, 0.8595], ["La", 0.7517, 0.0825, 0.8629], ["O", 0.8094, 0.1563, 0.9662], ["O", 0.5146, 0.7329, 0.6958], ["O", 0.8974, 0.307, 0.7682], ["O", 0.203, 0.6057, 0.8872], ["O", 0.9166, 0.1858, 0.6911], ["O", 0.8231, 0.8874, 0.7543], ["O", 0.3284, 0.1722, 0.6311], ["O", 0.8437, 0.1717, 0.6341], ["O", 0.4033, 0.9407, 0.6916], ["Ga", 0.9987, 0.7263, 0.7242], ["O", 0.1546, 0.3173, 0.6344], ["La", 0.6596, 0.2113, 0.7973], ["La", 0.711, 0.5072, 0.9304], ["La", 0.337, 0.9, 0.7382], ["O", 0.8532, 0.6833, 0.9666], ["O", 0.4424, 0.0952, 0.7712], ["O", 0.2796, 0.2788, 0.8756], ["Ga", 0.992, 0.323, 0.6567], ["Ga", 0.8552, 0.8461, 0.9491], ["O", 0.8301, 0.0519, 0.8052], ["O", 0.684, 0.8331, 0.9649], ["O", 0.5047, 0.0016, 0.6349]]}, "structure_after_r2scan": {"lattice_angstrom": [[9.228, 5.328, 0.0], [-9.228, 5.328, 0.0], [0.0, 0.0, 45.85]], "sites_fractional": [["Si", 0.9973, 0.4982, 0.5989], ["Si", 0.1637, 0.8363, 0.5978], ["Si", 0.9975, 0.9984, 0.5953], ["Si", 0.1644, 0.3332, 0.5963], ["Si", 0.3344, 0.6662, 0.598], ["Si", 0.3351, 0.1683, 0.5951], ["Si", 0.5031, 0.4994, 0.5982], ["Si", 0.6655, 0.8313, 0.5972], ["Si", 0.5013, 0.9997, 0.5989], ["Si", 0.664, 0.3314, 0.5981], ["Si", 0.8328, 0.6686, 0.596], ["Si", 0.8328, 0.1666, 0.598], ["C", 0.1654, 0.6673, 0.5854], ["C", 0.3337, 0.9995, 0.5842], ["C", 0.1653, 0.1669, 0.5833], ["C", 0.3335, 0.4986, 0.5846], ["C", 0.499, 0.8329, 0.5841], ["C", 0.5007, 0.3338, 0.5831], ["C", 0.6657, 0.6658, 0.5833], ["C", 0.8324, 0.0003, 0.5837], ["C", 0.6667, 0.1662, 0.5844], ["C", 0.8323, 0.4996, 0.5846], ["C", 0.9992, 0.8341, 0.5827], ["C", 0.9991, 0.3338, 0.584], ["Si", 0.1663, 0.6668, 0.5435], ["Si", 0.3338, 0.9994, 0.5429], ["Si", 0.1663, 0.1669, 0.5421], ["Si", 0.3336, 0.4998, 0.543], ["Si", 0.4997, 0.8334, 0.5431], ["Si", 0.5007, 0.3338, 0.5425], ["Si", 0.666, 0.6661, 0.5426], ["Si", 0.8328, 0.0, 0.5426], ["Si", 0.6665, 0.1664, 0.5432], ["Si", 0.833, 0.4995, 0.5431], ["Si", 0.9998, 0.8333, 0.5421], ["Si", 0.9996, 0.3336, 0.5428], ["C", 0.1667, 0.5, 0.5292], ["C", 0.3333, 0.8333, 0.5292], ["C", 0.1667, 1.0, 0.5292], ["C", 0.3333, 0.3333, 0.5292], ["C", 0.5, 0.6667, 0.5292], ["C", 0.5, 0.1667, 0.5292], ["C", 0.6667, 0.5, 0.5292], ["C", 0.8333, 0.8333, 0.5292], ["C", 0.6667, 1.0, 0.5292], ["C", 0.8333, 0.3333, 0.5292], ["C", 0.0, 0.6667, 0.5292], ["C", 0.0, 0.1667, 0.5292], ["Si", 0.1667, 0.5, 0.4879], ["Si", 0.3333, 0.8333, 0.4879], ["Si", 0.1667, 1.0, 0.4879], ["Si", 0.3333, 0.3333, 0.4879], ["Si", 0.5, 0.6667, 0.4879], ["Si", 0.5, 0.1667, 0.4879], ["Si", 0.6667, 0.5, 0.4879], ["Si", 0.8333, 0.8333, 0.4879], ["Si", 0.6667, 1.0, 0.4879], ["Si", 0.8333, 0.3333, 0.4879], ["Si", 0.0, 0.6667, 0.4879], ["Si", 0.0, 0.1667, 0.4879], ["C", 0.1667, 0.6667, 0.4741], ["C", 0.3333, 0.0, 0.4741], ["C", 0.1667, 0.1667, 0.4741], ["C", 0.3333, 0.5, 0.4741], ["C", 0.5, 0.8333, 0.4741], ["C", 0.5, 0.3333, 0.4741], ["C", 0.6667, 0.6667, 0.4741], ["C", 0.8333, 0.0, 0.4741], ["C", 0.6667, 0.1667, 0.4741], ["C", 0.8333, 0.5, 0.4741], ["C", 0.0, 0.8333, 0.4741], ["C", 0.0, 0.3333, 0.4741], ["Si", 0.1667, 0.6667, 0.4329], ["Si", 0.3333, 0.0, 0.4329], ["Si", 0.1667, 0.1667, 0.4329], ["Si", 0.3333, 0.5, 0.4329], ["Si", 0.5, 0.8333, 0.4329], ["Si", 0.5, 0.3333, 0.4329], ["Si", 0.6667, 0.6667, 0.4329], ["Si", 0.8333, 0.0, 0.4329], ["Si", 0.6667, 0.1667, 0.4329], ["Si", 0.8333, 0.5, 0.4329], ["Si", 0.0, 0.8333, 0.4329], ["Si", 0.0, 0.3333, 0.4329], ["C", 1.0, 0.5, 0.4193], ["C", 0.1667, 0.8333, 0.4193], ["C", 0.0, 0.0, 0.4193], ["C", 0.1667, 0.3333, 0.4193], ["C", 0.3333, 0.6667, 0.4193], ["C", 0.3333, 0.1667, 0.4193], ["C", 0.5, 0.5, 0.4193], ["C", 0.6667, 0.8333, 0.4193], ["C", 0.5, 1.0, 0.4193], ["C", 0.6667, 0.3333, 0.4193], ["C", 0.8333, 0.6667, 0.4193], ["C", 0.8333, 0.1667, 0.4193], ["Si", 1.0, 0.5, 0.378], ["Si", 0.1667, 0.8333, 0.378], ["Si", 0.0, 0.0, 0.378], ["Si", 0.1667, 0.3333, 0.378], ["Si", 0.3333, 0.6667, 0.378], ["Si", 0.3333, 0.1667, 0.378], ["Si", 0.5, 0.5, 0.378], ["Si", 0.6667, 0.8333, 0.378], ["Si", 0.5, 1.0, 0.378], ["Si", 0.6667, 0.3333, 0.378], ["Si", 0.8333, 0.6667, 0.378], ["Si", 0.8333, 0.1667, 0.378], ["C", 0.1667, 0.6667, 0.3643], ["C", 0.3333, 0.0, 0.3643], ["C", 0.1667, 0.1667, 0.3643], ["C", 0.3333, 0.5, 0.3643], ["C", 0.5, 0.8333, 0.3643], ["C", 0.5, 0.3333, 0.3643], ["C", 0.6667, 0.6667, 0.3643], ["C", 0.8333, 0.0, 0.3643], ["C", 0.6667, 0.1667, 0.3643], ["C", 0.8333, 0.5, 0.3643], ["C", 0.0, 0.8333, 0.3643], ["C", 0.0, 0.3333, 0.3643], ["H", 0.1667, 0.6667, 0.3409], ["H", 0.3333, 0.0, 0.3409], ["H", 0.1667, 0.1667, 0.3409], ["H", 0.3333, 0.5, 0.3409], ["H", 0.5, 0.8333, 0.3409], ["H", 0.5, 0.3333, 0.3409], ["H", 0.6667, 0.6667, 0.3409], ["H", 0.8333, 0.0, 0.3409], ["H", 0.6667, 0.1667, 0.3409], ["H", 0.8333, 0.5, 0.3409], ["H", 0.0, 0.8333, 0.3409], ["H", 0.0, 0.3333, 0.3409], ["Si", 0.9993, 0.497, 0.0005], ["Si", 0.1654, 0.8348, 0.0012], ["Si", 0.0013, 0.0028, 0.0014], ["Si", 0.1637, 0.3332, 0.998], ["Si", 0.3329, 0.6677, 0.9974], ["Si", 0.3341, 0.1647, 0.0008], ["Si", 0.4993, 0.497, 0.9986], ["Si", 0.6683, 0.8329, 0.0019], ["Si", 0.5003, 0.0022, 0.0007], ["Si", 0.6685, 0.3311, 0.0006], ["Si", 0.8361, 0.6691, 0.0018], ["Si", 0.8301, 0.1614, 0.0013], ["C", 0.1668, 0.6668, 0.013], ["C", 0.3332, 0.999, 0.0144], ["C", 0.1688, 0.1695, 0.0132], ["C", 0.3327, 0.5005, 0.0117], ["C", 0.4995, 0.8335, 0.0127], ["C", 0.501, 0.3321, 0.0134], ["C", 0.6653, 0.6638, 0.0139], ["C", 0.8337, 0.9985, 0.0153], ["C", 0.6658, 0.1657, 0.0146], ["C", 0.8335, 0.5, 0.0136], ["C", 0.0011, 0.8354, 0.0149], ["C", 0.9988, 0.3308, 0.0138], ["Si", 0.167, 0.6665, 0.0545], ["Si", 0.3333, 0.9998, 0.0552], ["Si", 0.167, 0.1676, 0.0547], ["Si", 0.333, 0.5001, 0.0538], ["Si", 0.4994, 0.833, 0.0545], ["Si", 0.5001, 0.3332, 0.0547], ["Si", 0.6659, 0.6656, 0.055], ["Si", 0.8335, 0.9997, 0.0556], ["Si", 0.6662, 0.1664, 0.0553], ["Si", 0.8332, 0.4998, 0.055], ["Si", 0.0001, 0.8337, 0.0555], ["Si", 0.0002, 0.3327, 0.0548], ["C", 0.1667, 0.5, 0.0685], ["C", 0.3333, 0.8333, 0.0685], ["C", 0.1667, 1.0, 0.0685], ["C", 0.3333, 0.3333, 0.0685], ["C", 0.5, 0.6667, 0.0685], ["C", 0.5, 0.1667, 0.0685], ["C", 0.6667, 0.5, 0.0685], ["C", 0.8333, 0.8333, 0.0685], ["C", 0.6667, 1.0, 0.0685], ["C", 0.8333, 0.3333, 0.0685], ["C", 0.0, 0.6667, 0.0685], ["C", 0.0, 0.1667, 0.0685], ["Si", 0.1667, 0.5, 0.1098], ["Si", 0.3333, 0.8333, 0.1098], ["Si", 0.1667, 1.0, 0.1098], ["Si", 0.3333, 0.3333, 0.1098], ["Si", 0.5, 0.6667, 0.1098], ["Si", 0.5, 0.1667, 0.1098], ["Si", 0.6667, 0.5, 0.1098], ["Si", 0.8333, 0.8333, 0.1098], ["Si", 0.6667, 1.0, 0.1098], ["Si", 0.8333, 0.3333, 0.1098], ["Si", 0.0, 0.6667, 0.1098], ["Si", 0.0, 0.1667, 0.1098], ["C", 0.1667, 0.6667, 0.1236], ["C", 0.3333, 0.0, 0.1236], ["C", 0.1667, 0.1667, 0.1236], ["C", 0.3333, 0.5, 0.1236], ["C", 0.5, 0.8333, 0.1236], ["C", 0.5, 0.3333, 0.1236], ["C", 0.6667, 0.6667, 0.1236], ["C", 0.8333, 0.0, 0.1236], ["C", 0.6667, 0.1667, 0.1236], ["C", 0.8333, 0.5, 0.1236], ["C", 0.0, 0.8333, 0.1236], ["C", 0.0, 0.3333, 0.1236], ["Si", 0.1667, 0.6667, 0.1648], ["Si", 0.3333, 0.0, 0.1648], ["Si", 0.1667, 0.1667, 0.1648], ["Si", 0.3333, 0.5, 0.1648], ["Si", 0.5, 0.8333, 0.1648], ["Si", 0.5, 0.3333, 0.1648], ["Si", 0.6667, 0.6667, 0.1648], ["Si", 0.8333, 0.0, 0.1648], ["Si", 0.6667, 0.1667, 0.1648], ["Si", 0.8333, 0.5, 0.1648], ["Si", 0.0, 0.8333, 0.1648], ["Si", 0.0, 0.3333, 0.1648], ["C", 1.0, 0.5, 0.1784], ["C", 0.1667, 0.8333, 0.1784], ["C", 0.0, 0.0, 0.1784], ["C", 0.1667, 0.3333, 0.1784], ["C", 0.3333, 0.6667, 0.1784], ["C", 0.3333, 0.1667, 0.1784], ["C", 0.5, 0.5, 0.1784], ["C", 0.6667, 0.8333, 0.1784], ["C", 0.5, 1.0, 0.1784], ["C", 0.6667, 0.3333, 0.1784], ["C", 0.8333, 0.6667, 0.1784], ["C", 0.8333, 0.1667, 0.1784], ["Si", 1.0, 0.5, 0.2197], ["Si", 0.1667, 0.8333, 0.2197], ["Si", 0.0, 0.0, 0.2197], ["Si", 0.1667, 0.3333, 0.2197], ["Si", 0.3333, 0.6667, 0.2197], ["Si", 0.3333, 0.1667, 0.2197], ["Si", 0.5, 0.5, 0.2197], ["Si", 0.6667, 0.8333, 0.2197], ["Si", 0.5, 1.0, 0.2197], ["Si", 0.6667, 0.3333, 0.2197], ["Si", 0.8333, 0.6667, 0.2197], ["Si", 0.8333, 0.1667, 0.2197], ["C", 0.1667, 0.6667, 0.2334], ["C", 0.3333, 0.0, 0.2334], ["C", 0.1667, 0.1667, 0.2334], ["C", 0.3333, 0.5, 0.2334], ["C", 0.5, 0.8333, 0.2334], ["C", 0.5, 0.3333, 0.2334], ["C", 0.6667, 0.6667, 0.2334], ["C", 0.8333, 0.0, 0.2334], ["C", 0.6667, 0.1667, 0.2334], ["C", 0.8333, 0.5, 0.2334], ["C", 0.0, 0.8333, 0.2334], ["C", 0.0, 0.3333, 0.2334], ["H", 0.1667, 0.6667, 0.2568], ["H", 0.3333, 0.0, 0.2568], ["H", 0.1667, 0.1667, 0.2568], ["H", 0.3333, 0.5, 0.2568], ["H", 0.5, 0.8333, 0.2568], ["H", 0.5, 0.3333, 0.2568], ["H", 0.6667, 0.6667, 0.2568], ["H", 0.8333, 0.0, 0.2568], ["H", 0.6667, 0.1667, 0.2568], ["H", 0.8333, 0.5, 0.2568], ["H", 0.0, 0.8333, 0.2568], ["H", 0.0, 0.3333, 0.2568], ["O", 0.4688, 0.5133, 0.8397], ["La", 0.4751, 0.2972, 0.8625], ["La", 0.9332, 0.2948, 0.9313], ["O", 0.6781, 0.3269, 0.9644], ["O", 0.924, 0.731, 0.86], ["O", 0.6706, 0.8321, 0.6322], ["La", 0.3409, 0.8583, 0.8591], ["O", 0.4815, 0.5698, 0.7737], ["O", 0.7795, 0.7868, 0.914], ["La", 0.5342, 0.8522, 0.9297], ["O", 0.0581, 0.1508, 0.7689], ["O", 0.1476, 0.8433, 0.6337], ["O", 0.8416, 0.6832, 0.6316], ["O", 0.0121, 0.9254, 0.8065], ["La", 0.1316, 0.6646, 0.9307], ["O", 0.3386, 0.1564, 0.9648], ["O", 0.7262, 0.6798, 0.8109], ["La", 0.7247, 0.5128, 0.6693], ["La", 0.6757, 0.716, 0.8681], ["O", 0.1139, 0.4675, 0.6838], ["Ga", 0.9172, 0.7353, 0.8194], ["O", 0.1612, 0.0433, 0.9158], ["La", 0.0688, 0.0081, 0.8703], ["O", 0.1022, 0.9164, 0.738], ["O", 0.2131, 0.1677, 0.6856], ["O", 0.5024, 0.2429, 0.9142], ["O", 0.0954, 0.3762, 0.8134], ["O", 0.5281, 0.4971, 0.8964], ["Ga", 0.8985, 0.9662, 0.7829], ["La", 0.5459, 0.8089, 0.8003], ["O", 0.0033, 0.7224, 0.683], ["O", 0.5411, 0.8389, 0.8782], ["O", 0.0089, 0.001, 0.6323], ["O", 0.3317, 0.9005, 0.9141], ["O", 0.8022, 0.5808, 0.726], ["O", 0.1635, 0.8434, 0.9652], ["O", 0.8437, 0.9614, 0.8578], ["O", 0.3341, 0.6804, 0.9614], ["O", 0.5122, 0.4979, 0.6336], ["O", 0.3917, 0.7789, 0.766], ["La", 0.6658, 0.9517, 0.6693], ["Ga", 0.5846, 0.1699, 0.9391], ["O", 0.4962, 0.0098, 0.9643], ["La", 0.1591, 0.5901, 0.784], ["O", 0.5222, 0.4559, 0.6958], ["Ga", 0.2674, 0.9961, 0.9394], ["La", 0.4751, 0.1617, 0.6691], ["O", 0.1041, 0.6503, 0.7356], ["O", 0.9996, 0.0045, 0.9657], ["La", 0.9062, 0.3931, 0.718], ["La", 0.2351, 0.4599, 0.8559], ["O", 0.9986, 0.4907, 0.9651], ["La", 0.2133, 0.7175, 0.6669], ["Ga", 0.9682, 0.2397, 0.7886], ["O", 0.6527, 0.3281, 0.6335], ["La", 0.3138, 0.309, 0.9289], ["O", 0.8917, 0.4971, 0.91], ["Ga", 0.9657, 0.8334, 0.6556], ["Ga", 0.5465, 0.5101, 0.804], ["O", 0.2866, 0.0574, 0.8416], ["La", 0.0047, 0.0585, 0.7158], ["La", 0.3696, 0.5034, 0.6705], ["Ga", 0.1681, 0.1599, 0.6481], ["O", 0.3346, 0.6582, 0.6336], ["O", 0.3202, 0.6866, 0.8244], ["O", 0.5001, 0.3203, 0.8055], ["O", 0.7108, 0.3063, 0.8446], ["O", 0.1549, 0.33, 0.962], ["O", 0.5007, 0.4848, 0.963], ["O", 0.8623, 0.8741, 0.684], ["La", 0.618, 0.651, 0.7307], ["O", 0.995, 0.4855, 0.6348], ["O", 0.0021, 0.6292, 0.8101], ["La", 0.2602, 0.1175, 0.7935], ["O", 0.9696, 0.3031, 0.8787], ["O", 0.6855, 0.1132, 0.9144], ["O", 0.544, 0.0031, 0.8263], ["O", 0.701, 0.3001, 0.6921], ["La", 0.9346, 0.4995, 0.8609], ["La", 0.7416, 0.0977, 0.8637], ["O", 0.8137, 0.1438, 0.9665], ["O", 0.5077, 0.7226, 0.6949], ["O", 0.8889, 0.3288, 0.7675], ["O", 0.185, 0.6245, 0.8823], ["O", 0.9086, 0.1895, 0.6906], ["O", 0.7903, 0.8779, 0.7513], ["O", 0.3286, 0.1735, 0.6309], ["O", 0.8423, 0.1699, 0.6338], ["O", 0.4076, 0.9435, 0.6907], ["Ga", 0.9868, 0.7298, 0.7245], ["O", 0.1522, 0.3171, 0.634], ["La", 0.6428, 0.2094, 0.7969], ["La", 0.696, 0.5141, 0.9303], ["La", 0.3252, 0.9017, 0.7365], ["O", 0.8467, 0.6851, 0.9658], ["O", 0.4222, 0.086, 0.7696], ["O", 0.2454, 0.2669, 0.8761], ["Ga", 0.9859, 0.3227, 0.6564], ["Ga", 0.8499, 0.8506, 0.9495], ["O", 0.8062, 0.0644, 0.8], ["O", 0.6789, 0.8315, 0.9661], ["O", 0.5045, 0.002, 0.6345]]}, "definitions": "The barrier for holes is the channel's valence edge less the insulator's, and that for electrons is the insulator's conduction edge less the channel's. By our own rule, the glass's valence edge passes over one filled level for every 20 anions, which in oxides usually puts it 0.2 to 0.7 eV under the highest, and with nitrogen can put it further. Its conduction edge passes over up to as many empty levels that are spread over fewer than ten atoms.", "run_times": ["r²SCAN and HSE06 on the channel's crystal (8 atoms): 8 s on 16 vCPUs (Intel Xeon).", "melt, quench and vibrations of the glass with PET-MAD, 6 runs (100 atoms): 1,603 to 2,159 s each on 4 vCPUs (AMD EPYC).", "r²SCAN relaxation of the glass in the DFT code, 6 runs (100 atoms): 119 to 457 s each on 16 vCPUs (AMD EPYC, Intel Xeon).", "levels of the glass in the DFT code, once with HSE06 and twice with dielectric-dependent PBE0, 6 runs (100 atoms): 349 to 1,596 s each on 16 vCPUs (AMD EPYC, Intel Xeon).", "melt and quench of the insulator on the channel with PET-MAD, 10 runs (270 atoms): 560 to 1,068 s each on 16 vCPUs (AMD EPYC, Intel Xeon).", "r²SCAN relaxation of the stack in the DFT code, 10 runs (366 atoms): 232 to 871 s each on 16 vCPUs (Intel Xeon)."]}